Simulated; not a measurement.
{"formula": "Rb5AuCl4", "space_group": "I4/mmm", "property": "relaxed structure and formation energy", "method": {"name": "r²SCAN+rVV10", "program": "our DFT code"}, "notes": ["A learned potential took the relaxation's first steps, and DFT finished it. No distortion of lower symmetry was looked for, except any that an order of spins or orbitals brings, so the crystal may be unstable against one.", "The values with spin–orbit coupling rest on a further run, with no atom moved. All the others leave it out. In our tests on six compounds, our DFT code and VASP differed by 0.01 eV per atom on average in the coupling's effect on the formation energy.", "The hull is built from a list of measured and predicted phases of these elements, in the same method. Most of those were relaxed by a learned potential and then loosely by DFT, which in a few left the potential's cell as it was.", "In our tests the cohesive energies of 22 transition metals missed by 0.4 eV per atom on average, and a compound carries its elements' errors in proportion.", "A label such as Rb1 counts that element's sites, in the structure's order.", "The formation energy is relative to bcc Rb, fcc Au and Cl₂ molecules.", "Our list of phases has no other structure of this formula, so none was compared.", "In our tests on compounds of Rh, Ir, Pd, Pt or Au with oxygen or a halogen, the gap in r²SCAN+rVV10 was typically 30 to 50% narrower than HSE06's, which may itself be too wide."], "structure": {"cell": {"a": 4.672, "c": 33.035}, "sites": [["Rb", "2a", 0, 0, 0], ["Rb", "4e", 0, 0, 0.2001], ["Rb", "4e", 0, 0, 0.3974], ["Au", "2b", 0, 0, 0.5], ["Cl", "4e", 0, 0, 0.1007], ["Cl", "4e", 0, 0, 0.299]], "relaxed_in": "r²SCAN+rVV10", "before_relaxation": {"source": "a calculated one from the Alexandria database", "space_group": "I4/mmm", "cell": {"a": 4.799, "c": 33.921}, "sites": [["Rb", "2a", 0, 0, 0], ["Rb", "4e", 0, 0, 0.2006], ["Rb", "4e", 0, 0, 0.3964], ["Au", "2b", 0, 0, 0.5], ["Cl", "4e", 0, 0, 0.1018], ["Cl", "4e", 0, 0, 0.2987]]}}, "values": {"formation_energy_eV_per_atom": -1.844, "energy_above_hull_meV_per_atom": 33, "cohesive_energy_eV_per_atom": 3.17, "band_gap_eV": 3.1, "gap_is_direct": true, "least_direct_gap_eV": 3.1, "density_g_per_cm3": 3.53, "volume_Å3_per_atom": 36.06, "magnetic_order": "none", "formation_energy_with_spin_orbit_eV_per_atom": -1.83, "band_gap_with_spin_orbit_eV": 3.01, "least_direct_gap_with_spin_orbit_eV": 3.01, "dimensions_of_bonding": 3, "is_polar": false, "nearest_neighbours_Å": {"Rb–Cl": 3.25, "Rb–Au": 3.3}, "neighbours": {"Rb1": "4 Au at 3.30 Å and 2 Cl at 3.33 Å", "Rb2": "6 Cl (1 at 3.27, 1 at 3.28 and 4 at 3.30 Å) [RbCl₆ octahedron]", "Rb3": "5 Cl (1 at 3.25 and 4 at 3.30 Å) and 1 Au at 3.39 Å", "Au": "6 Rb (4 at 3.30 and 2 at 3.39 Å) [octahedron]", "Cl1": "6 Rb (1 at 3.28, 4 at 3.30 and 1 at 3.33 Å)", "Cl2": "6 Rb (1 at 3.25, 1 at 3.27 and 4 at 3.30 Å)"}, "lowest_mixture_of_other_formulas": [{"formula": "RbCl", "space_group": "Pm-3m", "share_of_atoms": 0.8, "formation_energy_eV_per_atom": -2.282, "structure_is_from": "the Materials Project"}, {"formula": "RbAu", "space_group": "Cmcm", "share_of_atoms": 0.2, "formation_energy_eV_per_atom": -0.26, "structure_is_from": "Alexandria"}], "energy_above_that_mixture_meV_per_atom": 33}, "notes_on_the_results": {"notes": ["The RbCl in the mixture lies 5 meV per atom below its usual form, which is in space group Fm-3m (COD 9009736).", "The RbAu in the mixture lies 20 meV per atom below a measured form, which is in space group Pm-3m (COD 1517938).", "The relaxed crystal is itself among the listed phases, one from Alexandria.", "No moments survive from a start with parallel spins.", "The band gap is direct, at the zone-boundary point k = (0.5, 0, 0.5). Here k is in the reciprocal axes of the conventional cell."], "on_the_method": {"known_error": "On compounds with a large volume per atom in our tests, it missed measured formation enthalpies by 0.06 eV per atom and volumes by 1.7% on average. Its competing phases and elements may have used any of our builds. Put on one zero, their energies agreed within 0.13 meV per atom in nine of ten, but about one magnetic run in fifty ended in another state."}}, "run_times": {"relaxation_and_ground_state": ["The learned potential PET-MAD, first guess at the structure, which DFT may not use (10 atoms): 8 s on 4 vCPUs (AMD EPYC).", "Our DFT code, r²SCAN+rVV10 single point, 2 runs (10 atoms, 25 k-points): 9 s and 14 s (spin-polarised) on 4 vCPUs (Intel Xeon).", "Our DFT code, r²SCAN+rVV10 relaxation (10 atoms, 25 k-points, 5 steps): 16 s on 4 vCPUs (Intel Xeon).", "Our DFT code, r²SCAN+rVV10 relaxation (10 atoms, 128 k-points, 2 steps): 9 s on 16 vCPUs (Intel Xeon).", "Our DFT code, r²SCAN+rVV10 single point with band energies (10 atoms, 25 k-points, bands at 50 k-points): 10 s on 16 vCPUs (Intel Xeon).", "Our DFT code, r²SCAN+rVV10 single point with band energies, 2 runs (10 atoms, 25 k-points): 17 s (bands at 24 k-points) and 18 s (bands at 33 k-points) on 4 vCPUs (Intel Xeon).", "Our DFT code, r²SCAN+rVV10+SOC single point with band energies (10 atoms, 25 k-points, bands at 9 k-points): 10 s on 16 vCPUs (Intel Xeon).", "Together these used 13 vCPU-minutes."]}}